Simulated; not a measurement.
{"formula": "NiTiO3", "space_group": "R-3", "property": "relaxed structure and ground state", "method": {"name": "MS2", "program": "VASP 6.6.1", "in_general": "The crystal is relaxed with density functional theory in VASP, a plane-wave PAW code, using MS2, a meta-GGA functional, with spin. DFT starts from a learned potential's guess (PET-MAD or PET-OMat) where that lies near the starting structure, and from the starting structure too where the guess goes far. A few collinear magnetic orders are tried wherever a moment survives, and the relaxation keeps the starting symmetry unless such an order lowers it. All this is at 0 K, for perfectly ordered crystals, without zero-point energy, spin–orbit coupling, a Hubbard U or long-range dispersion forces. VASP gives the energies, forces and stresses, and our own optimiser moves the atoms and the cell, with the stress corrected for the finite cutoff. In our tests, runs on one structure settled in states up to 0.17 eV per atom apart, and volumes were up to 8% too small."}, "caution": "Some of these results are doubtful; see the notes after them.", "structure": {"cell": {"a": 5.022, "c": 13.711}, "sites": [["Ni", "6c", 0, 0, 0.1509], ["Ti", "6c", 0, 0, 0.3565], ["O", "18f", 0.0133, 0.6997, 0.2529]], "relaxed_in": "MS2", "starting_structure": "a measured one from the Crystallography Open Database", "before_relaxation": {"space_group": "R-3", "cell": {"a": 5.032, "c": 13.792}, "sites": [["Ni", "6c", 0, 0, 0.1494], ["Ti", "6c", 0, 0, 0.3555], ["O", "18f", 0.0178, 0.7027, 0.2545]]}}, "values": {"volume_Å3_per_atom": 9.98, "density_g_per_cm3": 5.14, "formation_energy_eV_per_atom": -2.367, "band_gap_eV": 2.38, "least_direct_gap_eV": 2.43, "magnetic_order": "antiferromagnetic", "net_spin_moment_μB_per_formula_unit": 0.0, "largest_atomic_spin_moment_μB": 1.61}, "measured": ["Measured at an unlisted temperature: a = 5.032 Å and c = 13.792 Å (Liferovich and Mitchell, Physics and Chemistry of Minerals, 2005; COD 9007389). The relaxed volume is 1.0% smaller. In the measured cell, the relaxed fractional coordinates put every atom within 0.03 Å of its measured place."], "notes_on_the_results": {"notes": ["Relaxed NiTiO₃: space group R-3, 10 atoms in the primitive cell, 9.98 Å³ per atom, 5.14 g/cm³", "Neighbours: Ni has 6 O (3 at 2.04 and 3 at 2.08 Å) [NiO₆ octahedron, angles 80 to 99°]. Ti has 6 O (3 at 1.87 and 3 at 2.10 Å) [TiO₆ octahedron, uneven bonds, angles 79 to 104°]. O has 2 Ti at 1.87 and 2.10 Å and 2 Ni at 2.04 and 2.08 Å. The shortest Ni–Ti distance is 2.82 Å, Ni–Ni 2.93 Å and Ti–Ti 2.97 Å.", "Formation energy: −2.367 eV per atom, from ferromagnetic fcc Ni (space group Fm-3m), hcp Ti (space group P6_3/mmc) and O₂ molecules.", "Magnetism: antiferromagnetic, with no net moment. Spins are opposed in all of the Ni–Ni pairs at 2.93 Å and in all at 4.14 Å. The spins form alternating (012) layers, 1.5 to 2.2 Å apart. The moments within atomic spheres, whose radii are about 0.4 of each atom's shortest bond and so grow with it, are Ni ±1.61 μB.", "This is the lowest state found from nine collinear starts. On the structure relaxed from parallel spins, rougher runs with fewer k-points give the states these energies in meV per Ni, by the share of Ni–Ni pairs that are opposed: none at 2.93 Å and all at 4.13 Å, −4.6; this order (all at 2.93 Å and all at 4.13 Å), −4.4; 2/3 at 2.93 Å and none at 4.13 Å, −3.9; all at 2.93 Å and none at 4.13 Å, −2.7; parallel, 0. With each relaxed and with the full k-points, this state lies 4.4 meV per Ni below parallel spins. The order that is lowest in the list has no final run to set against this one, so the pattern of the opposed spins is in doubt. The list leaves out further states, from −2.5 up.", "Band gap (MS2): 2.38 eV, indirect, from a point near k = (0.36, 0.13, 0.85) to the zone-boundary point k = (0, 0.5, 1). The least direct gap is 2.43 eV, at the zone-boundary point k = (0, 0.5, 1). Here k is in the reciprocal axes of the conventional cell."], "on_the_method": {"caveats": ["The order that is lowest in the list has no final run to set against this one, so the pattern of the opposed spins is in doubt."]}}, "run_times": {"this_calculation": ["VASP, MS2 single point, 7 runs (light settings): from 2.1 min (10 atoms, 50 k-points) to 7.3 min (20 atoms, 25 k-points, spin-polarised) on 4 vCPUs, summing to 34 min.", "VASP, MS2 single point, 6 runs (spin-polarised): from 3.8 min (10 atoms, 6×6×6 k-mesh) to 9.4 min (20 atoms, 32 k-points, light settings) on 16 vCPUs, summing to 41 min.", "The learned potential PET-OMat, finite-difference Hessian to precondition DFT's relaxation, 2 runs (10 atoms): 11 s each on 4 vCPUs (Intel Xeon).", "VASP, MS2 relaxation, 2 runs (10 atoms, spin-polarised): 10 min (4×4×4 k-mesh, 4 steps) and 13 min (6×6×6 k-mesh, 3 steps) on 16 vCPUs.", "VASP, MS2 single point with band energies (10 atoms, 6×6×6 k-mesh, bands at 144 k-points, spin-polarised): 11 min on 16 vCPUs (AMD EPYC).", "Together these used 22 vCPU-hours."]}}